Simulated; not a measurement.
{"formula": "RbCdF3", "space_group": "Pm-3m", "property": "elastic stiffness", "method": {"name": "r²SCAN, from the stresses under strains of about 1% with the atoms relaxed, at 0 K", "program": "dft", "known_error": "In our tests of r²SCAN on semiconductors and insulators without moments, the bulk modulus was typically 6% from the measured one (167 crystals), and the shear modulus 4%, mostly too high (57)."}, "notes": ["The constants are the independent ones, in Voigt's notation.", "The first three moduli are a polycrystal's, as Hill's means of Reuss's and Voigt's bounds, and they give the sound speeds and the Debye temperature. The hydrostatic bulk modulus is a single crystal's, in the limit of zero pressure. The minimum conductivity is Cahill's estimate of what vibrations alone would carry in the same solid fully disordered, at high temperature, and isn't the crystal's.", "An elastically stable crystal can still have unstable vibrations.", "The remaining notes are on the crystal's structure and ground state.", "The gap of a halide in r²SCAN is typically 25 to 35% too narrow, by our tests."], "values": {"bulk_modulus_GPa": 65.8, "shear_modulus_GPa": 26.4, "young_modulus_GPa": 69.9, "poisson_ratio": 0.32, "elastically_stable": true, "elastic_constants_GPa": {"C11": 125, "C12": 36.2, "C44": 18.4}, "density_g_per_cm3": 4.92, "hydrostatic_bulk_modulus_GPa": 65.8, "bulk_modulus_bounds_GPa": [65.8, 65.8], "shear_modulus_bounds_GPa": [24.0, 28.8], "universal_anisotropy_index": 0.99, "bulk_over_shear_modulus": 2.49, "young_moduli_along_x_y_z_GPa": [109, 109, 109], "linear_compressibilities_along_x_y_z_per_TPa": [5.07, 5.07, 5.07], "longitudinal_sound_speed_km_per_s": 4.53, "transverse_sound_speed_km_per_s": 2.32, "mean_sound_speed_km_per_s": 2.6, "debye_temperature_K": 299, "minimum_lattice_thermal_conductivity_W_per_m_K": 0.76}, "measured": ["The measured elastic constants are C₁₁ = 109.6 GPa, C₁₂ = 37.3 GPa and C₄₄ = 20.4 GPa (quoted by Sahar et al., 2025).", "Crystals usually soften as they warm, so a modulus that is measured at room temperature tends to lie below the true one at 0 K.", "Measured: Debye temperature 294.5 K (perovskite (cubic), 298 K, from elastic constants, from room-temperature elastic constants, Hill average).", "Measured: Poisson's ratio 0.316 (cubic perovskite, 298 K, Hill average of single-crystal elastic constants, ultrasonic pulse).", "Measured: bulk modulus 61.4 GPa (perovskite (cubic), 298 K, adiabatic, ultrasonic pulse).", "Measured: bulk modulus 61.4 GPa (cubic perovskite, 298 K, adiabatic, from single-crystal elastic constants, ultrasonic pulse).", "Measured: density 4.971 g/cm³ (perovskite (cubic), 298 K, X-ray).", "Measured: longitudinal speed of sound 4.387 km/s (perovskite (cubic), 298 K, Hill average from single-crystal constants, ultrasonic pulse).", "Measured: longitudinal speed of sound 4.387 km/s (cubic perovskite, 298 K, Hill average of single-crystal elastic constants, ultrasonic pulse).", "Measured: shear modulus 25.7 GPa (perovskite (cubic), 298 K, Hill average from single-crystal constants, ultrasonic pulse).", "Measured: shear modulus 25.7 GPa (cubic perovskite, 298 K, Hill average of single-crystal elastic constants, ultrasonic pulse).", "Measured: transverse speed of sound 2.274 km/s (perovskite (cubic), 298 K, Hill average from single-crystal constants, ultrasonic pulse).", "Measured: transverse speed of sound 2.274 km/s (cubic perovskite, 298 K, Hill average of single-crystal elastic constants, ultrasonic pulse)."], "structure": {"cell": {"a": 4.415}, "sites": [["Rb", "1a", 0, 0, 0], ["Cd", "1b", 0.5, 0.5, 0.5], ["F", "3c", 0, 0.5, 0.5]], "relaxed_in": "r²SCAN", "starting_structure": "a calculated one from the Materials Project"}, "ground_state": {"method": "r²SCAN", "program": "dft", "energy_above_hull_meV_per_atom": 0, "magnetic_order": "none"}, "run_times": {"this_property": ["r²SCAN relaxation in a fixed cell for the elastic constants, 2 runs (5 atoms, 256 k-points, 1 step): 7 to 8 s each on 4 vCPUs (AMD EPYC)."]}}